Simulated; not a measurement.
{"material": "amorphous SiO₂/largely crystalline HfO₂ with an oxide layer of 75% Sr and 25% V", "family": "dipole layers between amorphous silica and largely crystalline hafnia", "design": {"dopant": "V", "codopant": "Sr", "share": 75}, "added_cations_1e14_per_cm2": {"Sr": 5.44, "V": 1.81}, "method": "Learned potentials made this structure. NEP89 quenched the two films, and PET-MAD relaxed them, and then, with every mass set to 25 u, melted the middle of the stack at 5000 K, held it at 3200 K for 4.5 ps, cooled it to 1400 K in 9 ps and then to 100 K, and relaxed it. r²SCAN at 500 eV (PAW, Γ point, dipole correction) then relaxed it for up to 12 steps, towards 0.12 eV/Å. Atoms tagged 0 stayed where the potentials put them, and those tagged 2 moved as one body. The undoped stacks' and crystalline oxides' values were calculated beforehand in the DFT code, with the same PAW files. A threshold shift is the vacuum step of a blank, which is the same stack with a layer of HfO₂, less this stack's.", "check_against_measurements": "This method missed its check: for six elements, differences between mean shifts were 0.32 V off, where 0.25 was allowed and predicting no change gives 0.44. That supports a large change's direction, and not its size. The other quantities are unchecked. Measured with Sr alone, in other stacks: the most negative of five caps of unknown dose (Kirsch et al., Applied Physics Letters, 2008), whose shifts were 0.25 to 0.6 V in size (Sivasubramani et al., VLSI Symposium 2007). No measured shift was compared for V.", "limits": "There is no silicon channel, gate metal or fixed charge, and the layer was put at the interface by hand. The potentials have no explicit long-range electrostatics. PET-MAD's energies favour large dipoles more than r²SCAN's do, so it probably exaggerates differences between layers. The slab's free faces can set its gap. The melt's height is fixed by an assumed volume for each oxide, which the added thickness mostly repeats.", "note": "This is one small glass. Its step scatters from glass to glass by 0.6 to 1.2 V, depending on the layer, so only the mean of many is a prediction. A state's shares are as the DFT code divides it among the atoms, and another division would give other shares.", "zero_of_the_shifts": "The blank only adds HfO₂ to HfO₂, which should shift nothing, yet its vacuum step lies 0.26 ± 0.05 V from that of the stack with no layer, for an unknown cause. So the zero of these shifts is unsure by about that much, and those from the blank were mostly more negative than the measured ones.", "threshold_shift_of_all_cells_V": {"mean": -0.966, "standard_error": 0.083, "cells": 128, "mean_from_the_stack_with_no_layer": -0.702}, "r2SCAN": {"vacuum_step_hafnia_less_silica_eV": -0.268, "slab_gap_eV": 2.637, "highest_filled_state_shares": {"O": 0.94, "Si": 0.01, "Hf": 0.03, "Sr": 0.02, "V": 0.0}, "lowest_empty_state_shares": {"O": 0.28, "Si": 0.0, "Hf": 0.04, "Sr": 0.01, "V": 0.67}, "threshold_shift_V": -1.731, "largest_force_left_eV_per_angstrom": 0.094, "dopants": {"Sr": {"effective_coordination_number": 5.37, "oxygen_bond_angstrom": 2.543, "share_of_its_oxygens_on_Si": 0.38, "share_of_its_oxygens_on_Hf": 0.58}, "V": {"effective_coordination_number": 3.83, "oxygen_bond_angstrom": 1.698, "share_of_its_oxygens_on_Si": 0.25, "share_of_its_oxygens_on_Hf": 0.38}}, "Si_O_Si_bridges": 43, "oxygens_on_one_Si": 9, "O_O_bonds": 0}, "HSE06_on_that_structure": {"vacuum_step_hafnia_less_silica_eV": -0.357, "slab_gap_eV": 3.85}, "structure_from_the_learned_potentials": {"cell_angstrom": [10.5, 10.5, 29.0], "elements": "O O O O Si O O Si O O O Si O O Si O O Si O O O O O O O O O O Si O Si O Si O O Si O Si O O O O Si O Si O O Si O O Si Si Si O O Si O O O O O Si Si O Si Si O Si Si Si O O O O O O O O O O O Hf Hf O Hf Hf O O O O O O O O O O O O O Hf O Hf O Hf O O O Hf O O O O Hf O O O O O Hf O Hf O Hf Hf Hf Hf Hf Hf Hf Hf O O O Hf Hf O O Hf O O O Hf O Hf O Sr O Sr O Sr O O Sr O O Sr O Sr V O O O V", "tags": "1011110101001111001100110100100110001000100101010101011100000001010010011121111122212121112221212222221212111222111122121121111121221222222211121111111111111111111", "positions_angstrom": [[1.105, 1.723, 9.867], [8.316, 8.392, 5.262], [5.239, 3.969, 11.466], [2.253, 1.485, 12.427], [1.774, 2.386, 11.219], [8.906, 4.308, 12.492], [6.318, 6.711, 5.084], [4.378, 3.716, 10.119], [1.421, 1.264, 5.338], [3.983, 0.317, 10.331], [6.534, 1.057, 5.763], [5.37, 5.598, 5.775], [4.635, 8.916, 13.176], [4.398, 5.12, 9.345], [9.44, 7.64, 10.41], [0.579, 3.37, 11.748], [9.181, 1.003, 5.404], [1.27, 0.757, 8.635], [0.572, 7.698, 10.372], [8.773, 1.87, 11.332], [0.269, 9.429, 5.538], [5.67, 9.144, 5.57], [9.009, 7.328, 11.939], [6.664, 5.925, 12.452], [2.613, 5.385, 7.379], [5.029, 4.301, 13.978], [7.86, 4.992, 7.94], [8.038, 2.604, 7.12], [5.253, 5.157, 12.64], [3.978, 0.631, 5.538], [2.709, 4.539, 5.994], [9.073, 6.286, 9.668], [3.473, 7.842, 12.689], [3.137, 3.019, 6.292], [5.168, 0.045, 7.836], [8.206, 8.943, 8.163], [1.527, 9.718, 9.201], [0.126, 0.5, 5.921], [1.202, 4.577, 5.402], [2.591, 0.856, 7.708], [2.891, 3.392, 10.612], [9.595, 8.329, 7.584], [6.825, 8.054, 5.845], [2.29, 7.823, 13.789], [2.78, 1.459, 6.207], [4.883, 2.513, 9.081], [8.992, 4.563, 5.6], [7.879, 6.829, 13.026], [10.44, 6.802, 5.61], [2.841, 8.409, 11.292], [10.389, 5.257, 6.083], [2.035, 8.327, 9.884], [3.793, 6.082, 8.219], [2.994, 7.383, 8.905], [9.396, 3.728, 9.787], [6.128, 9.447, 13.583], [3.939, 5.173, 5.107], [8.042, 10.459, 7.597], [7.034, 8.044, 7.474], [0.086, 0.824, 7.534], [4.993, 6.322, 7.176], [9.786, 8.22, 5.969], [7.77, 4.099, 6.59], [8.482, 8.819, 9.762], [9.235, 4.966, 8.809], [4.516, 0.918, 9.041], [6.305, 4.276, 5.932], [5.329, 0.082, 6.213], [9.464, 3.354, 11.373], [7.97, 1.132, 6.485], [10.423, 5.112, 7.717], [4.091, 6.326, 12.452], [0.524, 9.739, 15.97], [9.186, 6.769, 17.157], [5.711, 7.023, 23.862], [4.613, 6.934, 20.278], [4.54, 3.638, 20.324], [9.846, 3.512, 20.186], [1.121, 1.492, 17.759], [6.946, 3.646, 19.434], [8.474, 1.772, 22.1], [1.754, 8.769, 23.488], [4.34, 0.02, 22.389], [4.385, 1.721, 18.045], [9.588, 3.522, 22.389], [5.607, 5.265, 19.625], [5.752, 5.267, 21.906], [7.001, 1.145, 18.835], [3.101, 0.344, 15.406], [3.216, 8.704, 18.669], [8.153, 7.018, 23.914], [2.902, 0.02, 23.913], [3.225, 5.27, 22.101], [0.232, 4.951, 15.366], [0.461, 7.022, 23.86], [7.116, 8.179, 13.55], [5.711, 3.519, 23.864], [0.504, 8.768, 21.903], [2.902, 3.519, 23.916], [1.753, 5.269, 23.488], [8.153, 0.019, 23.913], [7.006, 8.769, 23.49], [0.096, 8.949, 18.759], [1.754, 1.768, 23.489], [9.667, 6.743, 20.209], [0.502, 5.27, 21.902], [5.627, 9.4, 17.607], [0.897, 5.253, 19.894], [4.774, 0.017, 20.29], [3.225, 1.771, 22.1], [8.476, 8.769, 22.099], [8.473, 5.271, 22.098], [8.542, 2.605, 18.796], [1.944, 3.6, 19.715], [4.822, 5.031, 17.86], [8.704, 6.323, 14.272], [8.152, 3.521, 23.916], [5.752, 1.762, 21.906], [1.69, 8.758, 19.968], [0.501, 1.761, 21.904], [2.889, 1.678, 16.799], [6.862, 7.283, 19.026], [7.004, 1.768, 23.49], [5.108, 8.726, 19.39], [10.044, 0.028, 17.435], [1.01, 1.867, 19.852], [8.792, 7.791, 18.794], [5.209, 4.037, 16.151], [4.339, 3.521, 22.393], [5.398, 1.9, 19.739], [2.902, 7.019, 23.914], [5.753, 8.768, 21.906], [9.676, 0.993, 19.446], [9.59, 0.021, 22.387], [7.005, 5.27, 23.491], [3.225, 8.77, 22.099], [0.462, 3.522, 23.858], [4.34, 7.022, 22.39], [5.712, 0.021, 23.862], [0.461, 0.02, 23.86], [8.664, 1.479, 16.935], [6.753, 0.45, 16.887], [1.943, 0.206, 20.283], [9.59, 7.02, 22.387], [6.669, 0.14, 12.609], [7.1, 7.465, 16.062], [3.31, 3.208, 15.717], [8.337, 3.687, 14.879], [9.539, 9.944, 12.324], [4.341, 1.806, 13.696], [1.936, 6.825, 20.3], [1.06, 5.709, 17.857], [1.083, 10.244, 13.693], [8.288, 9.411, 17.445], [6.147, 2.26, 15.981], [2.626, 8.578, 16.289], [8.896, 1.34, 13.983], [0.363, 5.833, 13.145], [10.226, 5.353, 16.898], [9.328, 4.029, 17.483], [6.741, 5.16, 15.883], [6.213, 9.987, 15.092], [8.453, 0.65, 12.561]]}, "structure_after_r2SCAN": {"cell_angstrom": [10.5, 10.5, 29.0], "elements": "O O O O Si O O Si O O O Si O O Si O O Si O O O O O O O O O O Si O Si O Si O O Si O Si O O O O Si O Si O O Si O O Si Si Si O O Si O O O O O Si Si O Si Si O Si Si Si O O O O O O O O O O O Hf Hf O Hf Hf O O O O O O O O O O O O O Hf O Hf O Hf O O O Hf O O O O Hf O O O O O Hf O Hf O Hf Hf Hf Hf Hf Hf Hf Hf O O O Hf Hf O O Hf O O O Hf O Hf O Sr O Sr O Sr O O Sr O O Sr O Sr V O O O V", "tags": "1011110101001111001100110100100110001000100101010101011100000001010010011121111122212121112221212222221212111222111122121121111121221222222211121111111111111111111", "positions_angstrom": [[1.224, 1.803, 9.805], [8.316, 8.392, 5.262], [5.542, 4.014, 11.283], [2.168, 1.372, 12.406], [1.843, 2.361, 11.226], [8.948, 4.108, 12.534], [6.318, 6.711, 5.084], [4.489, 3.697, 10.111], [1.421, 1.264, 5.338], [4.13, 0.321, 10.391], [6.534, 1.057, 5.763], [5.37, 5.598, 5.775], [4.834, 8.85, 12.855], [4.318, 5.087, 9.34], [9.458, 7.636, 10.408], [0.684, 3.431, 11.658], [9.181, 1.003, 5.404], [1.27, 0.757, 8.635], [0.584, 7.652, 10.254], [9.023, 1.745, 11.212], [0.269, 9.429, 5.538], [5.67, 9.144, 5.57], [9.062, 7.278, 11.932], [6.819, 5.876, 12.549], [2.613, 5.385, 7.379], [5.013, 4.167, 13.786], [7.86, 4.992, 7.94], [8.038, 2.604, 7.12], [5.409, 5.096, 12.542], [3.978, 0.631, 5.538], [2.709, 4.539, 5.994], [9.058, 6.294, 9.649], [3.631, 7.762, 12.563], [3.137, 3.019, 6.292], [5.168, 0.045, 7.836], [8.206, 8.943, 8.163], [1.547, 9.74, 9.224], [0.126, 0.5, 5.921], [1.202, 4.577, 5.402], [2.591, 0.856, 7.708], [3.119, 3.276, 10.825], [9.595, 8.329, 7.584], [6.825, 8.054, 5.845], [2.576, 7.762, 13.779], [2.78, 1.459, 6.207], [4.916, 2.509, 9.025], [8.992, 4.563, 5.6], [8.026, 6.791, 13.106], [10.44, 6.802, 5.61], [2.836, 8.337, 11.253], [10.389, 5.257, 6.083], [2.035, 8.31, 9.849], [3.793, 6.082, 8.219], [3.02, 7.411, 8.85], [9.4, 3.73, 9.782], [6.284, 9.374, 13.372], [3.939, 5.173, 5.107], [8.042, 10.459, 7.597], [7.034, 8.044, 7.474], [0.086, 0.824, 7.534], [4.993, 6.322, 7.176], [9.786, 8.22, 5.969], [7.77, 4.099, 6.59], [8.466, 8.8, 9.755], [9.235, 4.966, 8.809], [4.583, 0.916, 9.067], [6.305, 4.276, 5.932], [5.329, 0.082, 6.213], [9.554, 3.287, 11.341], [7.97, 1.132, 6.485], [10.423, 5.112, 7.717], [4.26, 6.266, 12.278], [0.685, 9.577, 15.943], [9.136, 6.557, 17.084], [5.602, 6.84, 23.696], [4.579, 6.759, 20.099], [4.423, 3.47, 20.13], [9.738, 3.307, 20.008], [0.966, 1.453, 17.599], [6.832, 3.401, 19.323], [8.364, 1.588, 21.933], [1.644, 8.585, 23.322], [4.231, -0.164, 22.222], [4.155, 1.603, 17.943], [9.478, 3.338, 22.222], [5.507, 5.037, 19.511], [5.643, 5.083, 21.74], [6.863, 0.931, 18.608], [3.063, 0.424, 15.257], [3.176, 8.522, 18.563], [8.044, 6.834, 23.748], [2.792, -0.164, 23.746], [3.115, 5.087, 21.934], [0.085, 4.477, 15.249], [0.351, 6.838, 23.694], [7.216, 8.098, 13.702], [5.602, 3.336, 23.697], [0.394, 8.584, 21.737], [2.792, 3.336, 23.75], [1.644, 5.086, 23.322], [8.043, -0.165, 23.746], [6.896, 8.585, 23.323], [0.024, 8.812, 18.656], [1.644, 1.584, 23.322], [9.579, 6.546, 20.053], [0.392, 5.087, 21.736], [5.49, 9.176, 17.289], [0.799, 5.063, 19.744], [4.718, -0.18, 20.111], [3.115, 1.587, 21.933], [8.366, 8.585, 21.933], [8.364, 5.087, 21.932], [8.431, 2.374, 18.654], [1.86, 3.414, 19.671], [4.987, 5.031, 17.619], [8.951, 6.361, 14.299], [8.043, 3.338, 23.749], [5.642, 1.578, 21.74], [1.637, 8.584, 19.837], [0.392, 1.577, 21.738], [2.735, 1.743, 16.64], [6.839, 7.304, 18.865], [6.895, 1.584, 23.324], [5.086, 8.54, 19.215], [10.042, -0.156, 17.283], [0.91, 1.694, 19.706], [8.786, 7.662, 18.664], [5.269, 3.922, 15.95], [4.229, 3.337, 22.226], [5.284, 1.706, 19.563], [2.792, 6.836, 23.747], [5.643, 8.584, 21.739], [9.567, 0.768, 19.297], [9.481, -0.163, 22.221], [6.895, 5.086, 23.324], [3.115, 8.586, 21.932], [0.352, 3.338, 23.692], [4.23, 6.838, 22.223], [5.602, -0.163, 23.695], [0.351, -0.164, 23.694], [8.627, 1.284, 16.742], [6.748, 0.224, 16.685], [1.877, 0.042, 20.106], [9.481, 6.837, 22.22], [7.043, -0.187, 12.271], [6.999, 7.152, 16.087], [3.307, 3.244, 15.588], [8.379, 3.152, 14.82], [9.916, 9.747, 11.883], [4.317, 1.67, 13.602], [1.858, 6.629, 20.086], [0.912, 5.244, 17.677], [1.148, 10.035, 13.651], [8.254, 9.239, 17.17], [6.138, 2.13, 15.902], [3.043, 8.689, 16.173], [9.217, 0.883, 13.776], [0.439, 5.626, 13.206], [10.055, 5.065, 16.726], [9.071, 3.826, 17.335], [6.867, 4.899, 15.538], [6.118, 10.19, 14.738], [8.777, 0.368, 12.272]]}, "run_times": ["melt and quench of 2 cells with the learned potential PET-MAD, 64 runs (163 atoms): 2,560 to 5,248 s each on 4 vCPUs (AMD EPYC, Intel Xeon).", "r²SCAN relaxation, 128 runs (163 atoms): 107 to 1,574 s each on 16 vCPUs (AMD EPYC, Intel Xeon).", "HSE06 single point, 4 runs (163 atoms): 439 to 1,027 s each on 16 vCPUs (AMD EPYC, Intel Xeon)."]}